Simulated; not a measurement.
{"defect": "one of the stack's own Si–Si bonds", "passivant": "O", "place": "1.2 Å into the Si from interface 1, Si(001) under nitrided SiO₂", "stack": "nitrided SiO₂ on Si(001)", "series": ["the passivants of one bond (at Si128–Si129, one of the stack's own Si–Si bonds) in a stack of nitrided SiO₂ on Si(001), by the passivant"], "model": "The clean cell has 262 atoms and is 12.2 × 12.2 Å in the plane. It repeats 18 Å of Si and 12 Å of amorphous SiO₂, with no vacuum. In the plane the Si has r²SCAN's lattice constant (a = 5.444 Å). The film is one small, fully bonded network of about 2.3 g/cm³, which stands in for the glass. It has six N atoms near interface 1 and three near interface 2, but its band edges and permittivity are taken as the pure oxide's. The channel's atoms with one, two and three bonds to O or N number 4, 4 and 2 at interface 1, and 4, 6 and 1 at interface 2. The cell is one of 48 networks that were annealed by switching bonds under a model of springs, with five H atoms on chosen sorts of site. The learned potential PET-MAD relaxed the lowest, and r²SCAN chose among eight for a low energy, a clean gap, a small field in the channel and a usual density. The cell was aged until 47 anneals and pushes with PET-MAD proposed nothing that r²SCAN put 0.01 eV lower. r²SCAN then relaxed its atoms and its period. A real interface has many local structures, and this is only one.", "method": "Plane-wave PAW DFT in our DFT code, with waves that fade out about a cutoff of 510 eV and end at 561, the one k-point (¼, ¼, ¼) and 0.01 eV of Gaussian smearing. The meta-GGA r²SCAN and the screened hybrid HSE06 each relaxed all the atoms, at a fixed lattice. The learned potential PET-MAD, which knows no charge, relaxed 44 starts of the bare defect and 44 with the passivant, and proposed their forms. Rough neutral single points, and then the relaxed states' orbitals, suggested which charges could be stable with the Fermi level between about -1.6 and 2.7 eV on HSE06's scale below. No charge past ±4 was tried, nor past ±2 in a cell that differs from the clean one only by an O atom or an added H. r²SCAN relaxed the likeliest forms, and any that were built by rule, with the charge +2, +1 or 0 when bare and 0, −1 or −2 with the passivant. In each charge that the bare defect or the passivated one held, it also relaxed any new form among the lowest two that another learned potential found from those forms and 32 or more distortions. For the bare and the passivated defect that search had two rounds, whose starts and forms are counted together, repeats included. The second had more and other distortions, and handed up to twice as many forms to r²SCAN. HSE06 relaxed the lowest of them, and further starts. Each charge's lowest state was then solved again with a free spin and a search for lower electronic states. A charge counts only if it stays at the defect, and its periodic images are removed by this study's own solution of Komsa and Pasquarello's model for layered dielectrics. The single points are only of the charges that HSE06 holds. So small a cell can't show a shallow level. A layer's band edges are calculated apart, in the same functional on a k-mesh, and lined up by the potential at its inner atoms. They are the bulk material's, and lack a thin layer's confinement, though a monolayer's are those of the lone sheet. A crystal's have r²SCAN's shift from spin–orbit coupling, which nothing else has, and a glass's lie in the tails of its bands. No energy has vibrations or temperature.", "known_errors": "Against 10 measured activation energies of H₂'s reaction with dangling bonds and of the H's loss, with zero-point terms, HSE06 was 0.35 eV off on average (16% of their size). That missed our marks, but beat predicting no change between like cases. The others' mean misses were: HISS 0.36 eV (17%), r²SCAN 0.39 eV (18%). At the Si and Ge of a channel, its barriers counted from H₂ in the gas were on average 0.33 eV too low (21%), and its energies to free an H atom 0.48 eV too high (18%). Some of the measured barriers count from H₂ dissolved in the oxide, which could move that first error by 0.1 eV (6%) either way. Those are all in Si, SiGe, SiC or SiO₂, and no other material's, passivant's or step's energy was checked. r²SCAN's anharmonic X–H stretches were on average 2.6% from 12 measured ones, some of them on free surfaces. That failed our check, as it did no better between like cases than predicting no change. Against 10 measured levels of dangling bonds at Si and SiC under SiO₂, HSE06 was 0.58 eV off on average (28% of the gap). That failed our check, as it did no better between like cases than predicting no change. On Si its +1/0 levels were on average 0.31 eV too low (28%), and its 0/−1 levels 0.13 eV too high (12%). On SiC those of a C adatom over a second-layer C, which may not be the measured centre, were 2.01 eV too high (62%). Against 46 measured levels of main-group defects in bulk crystals, placed in the middle of such stacks' channels, HSE06 gave a value for 43, and was 0.13 eV off on average (7% of the gap). That missed our marks, but beat predicting no change between like cases. Against 24 measured levels of transition metals placed likewise, HSE06 was 0.18 eV off on average (13% of the gap). That passed our check. Against 9 measured levels in insulators, which are less surely assigned, HSE06 gave a value for 7, and was 0.54 eV off on average (8% of the insulator's calculated gap), mostly too low. That missed our marks, but beat predicting no change between like cases. Against 36 measured valence offsets at insulators, HSE06 was 0.73 eV off on average (36% of their size), mostly too low. That missed our marks, but beat predicting no change between like cases. HSE06's isotropic hyperfine couplings were a median of 22% from 9 measured ones. That missed our marks, but beat predicting no change between like cases. A 4×4 k-mesh moved r²SCAN's formation energies of seven defects by up to 0.03 eV (about 1%) in a stack on Si that is 12 Å wide, and a Si vacancy's by 0.18 eV (about 5%) in one of 11 Å. The search for forms had one round unless the method says two, and it can miss a lower one, above all in a glass. After one round, a harder search put some charge over 0.1 eV lower in r²SCAN in 18 of 70 random defects, by 0.55 eV on average (19% of those formation energies) and up to 1.3. After two, a third round did so in 8 of 50 others, by 0.47 eV on average (23% of those formation energies) and up to 1.0. A state with fewer than two unpaired electrons had our DFT code's light search for lower electronic states, and its standard one lowered none of 180 such states. In 139 defects, VASP's r²SCAN levels on the same structures differed by 0.02 eV on average (0.8% of the first layer's HSE06 gap). In 73 cases drawn at random, a wider search from another seed found a passivated form over 0.1 eV lower in r²SCAN for 21, by up to 3.44 eV (74% of its binding energy). In 69 cases, VASP's r²SCAN binding energy on the same structures differed by 0.03 eV on average (0.5%).", "notes": ["Bare: Other charges were tried only in r²SCAN, which gave none that HSE06 took up. This cell can't show a shallow level.", "With the passivant: Other charges were tried only in r²SCAN, which gave none that HSE06 took up. This cell can't show a shallow level."], "conventions": "Edges, levels and orbitals count from each functional's own valence edge of Si, where that layer comes nearest to the bare defect. A built-in field makes that edge vary with depth, which moves any energy that changes the charge. A binding energy is what it takes to remove the passivant, and a reaction energy is negative where passivation gives energy off. An energy at an edge or at mid-gap has the Fermi level there in Si, and each defect in its lowest held charge. Atoms keep their numbers in the clean stack, added ones follow those, and z runs across the layers. Each near atom is at its periodic image nearest the defect, so a bond may cross the cell's edge. An IAO charge is an atom's charge in our DFT code's intrinsic atomic orbitals.", "band_edges_eV": {"HSE06": {"Si": {"valence": 0.0, "conduction": 1.13}, "amorphous SiO₂": {"valence": -3.81, "conduction": 3.66}}, "HISS": {"Si": {"valence": 0.0, "conduction": 1.41}, "amorphous SiO₂": {"valence": -4.31, "conduction": 4.23}}, "TASK": {"Si": {"valence": 0.0, "conduction": 1.0}, "amorphous SiO₂": {"valence": -3.62, "conduction": 4.88}}, "r²SCAN": {"Si": {"valence": 0.0, "conduction": 0.76}, "amorphous SiO₂": {"valence": -3.22, "conduction": 3.14}}, "G₀W₀ from HSE06, in the bulk crystal, on HSE06's scale, with no like correction to the defect's levels": {"known_error": "G₀W₀'s edges aren't shown to be better than the hybrids'. It has no vertex terms or vibrations, its gap of Si is 1.41 eV, or 26% over the 1.12 measured at room temperature, and a start from r²SCAN made seven crystals' gaps 6 to 15% narrower.", "Si": {"valence": -0.55, "conduction": 0.86}}}, "binding_energy_eV": {"against a free O atom": {"with both in charge 0": {"HSE06": 7.02, "HISS": 7.22, "r²SCAN": 7.33}, "at the valence edge": {"HSE06": 7.02, "HISS": 7.22, "r²SCAN": 7.33}, "at mid-gap": {"HSE06": 7.02, "HISS": 7.22, "r²SCAN": 7.33}, "at the conduction edge": {"HSE06": 7.02, "HISS": 7.22, "r²SCAN": 7.33}}}, "reaction_energy_at_mid-gap_eV": {"exchanging atoms with O₂ molecules": {"HSE06": -4.31, "HISS": -4.69, "r²SCAN": -4.5}, "from H₂O, giving off H₂": {"HSE06": -1.69, "HISS": -1.93, "r²SCAN": -2.02}}, "effect on the gap of Si": {"bare, it is neutral across the gap; with the passivant, it is neutral across the gap": ["HSE06", "HISS", "r²SCAN"]}, "lowest_held_charges_as_the_Fermi_level_rises_through_that_gap": {"bare": {"HSE06": ["0"], "HISS": ["0"], "TASK": ["0"], "r²SCAN": ["0"]}, "passivated": {"HSE06": ["0"], "HISS": ["0"], "r²SCAN": ["0"]}}, "charge_transition_levels_eV": {"bare": "No deep level was found.", "passivated": "No deep level was found."}, "agreement_of_the_functionals": {"spread_of_the_binding_energy_at_mid-gap": "0.31 eV, or 4% of HSE06's binding energy", "all_give_the_reaction_with_the_elements_one_sign": true, "all_give_one_effect_on_the_gap": true}, "bare_at_mid-gap_in_HSE06": [{"charge": "0", "net_spin_moment_mu_B": 0, "atoms": [{"atom": "Si128", "bonds_angstrom": {"N142": 1.764, "Si117": 2.351, "Si112": 2.376, "Si129": 2.515}, "bond_angles_degrees": [102.6, 103.7, 104.7, 107.9, 115.4, 120.9], "iao_charge": 0.41, "iao_charge_in_the_clean_stack": 0.41}, {"atom": "Si129", "bonds_angstrom": {"O240": 1.678, "Si118": 2.355, "Si119": 2.355, "Si128": 2.515}, "bond_angles_degrees": [103.4, 105.1, 108.6, 108.7, 109.7, 120.7], "iao_charge": 0.53, "iao_charge_in_the_clean_stack": 0.53}], "distances_across_the_defect_angstrom": {"Si128–Si129": 2.51}, "largest_move_of_a_host_atom_angstrom": {"within 5 Å": 0.0, "beyond": 0.0}, "included_correction_for_periodic_images_eV": 0.0}], "passivated_in_HSE06": [{"charge": "0", "net_spin_moment_mu_B": 0, "atoms": [{"atom": "O263", "bonds_angstrom": {"Si129": 1.622, "Si128": 1.64}, "bond_angles_degrees": [155.2], "iao_charge": -0.91}, {"atom": "Si128", "bonds_angstrom": {"O263": 1.64, "N142": 1.742, "Si117": 2.336, "Si112": 2.362}, "bond_angles_degrees": [99.8, 101.0, 107.0, 107.5, 111.4, 127.6], "iao_charge": 0.94, "iao_charge_in_the_clean_stack": 0.41}, {"atom": "Si129", "bonds_angstrom": {"O263": 1.622, "O240": 1.656, "Si118": 2.339, "Si119": 2.342}, "bond_angles_degrees": [100.1, 105.5, 106.3, 111.2, 113.3, 118.7], "iao_charge": 1.05, "iao_charge_in_the_clean_stack": 0.53}], "distances_across_the_defect_angstrom": {"Si128–Si129": 3.19}, "new_bonds_angstrom": {"Si128–O263": 1.64, "Si129–O263": 1.62}, "broken_bonds_angstrom": {"Si128–Si129": 3.19}, "largest_move_of_a_host_atom_angstrom": {"within 5 Å": 0.37, "beyond": 0.05}, "included_correction_for_periodic_images_eV": 0.0, "near_atoms_angstrom": {"O263": [0.08, 0.03, 0.22], "Si129": [-0.52, 1.5, -0.12], "Si128": [0.43, -1.54, -0.1], "N142": [0.2, -2.25, 1.48], "O240": [-0.91, 2.16, 1.35], "O228": [-1.52, -0.14, 2.47], "Si119": [1.28, 2.42, -1.31], "Si118": [-2.42, 1.15, -1.44], "Si112": [2.46, -1.27, -1.28], "Si117": [-1.26, -2.35, -1.49], "Si157": [-1.27, -1.76, 2.3], "Si110": [1.85, 0.56, -2.68], "Si174": [-1.42, 1.46, 2.73], "Si108": [-1.79, -0.58, -2.89], "Si127": [-3.15, -2.21, -0.08], "O252": [3.76, 1.13, 0.46], "N138": [-2.57, -2.62, 1.58], "Si124": [-4.02, 0.02, -0.15], "Si160": [1.44, -2.92, 2.47], "H132": [1.07, -3.99, 0.11], "O195": [2.84, -3.02, 1.65]}}], "higher_forms_with_the_passivant": {"charge 0": {"r²SCAN": [{"eV_higher": 1.13, "net_spin_moment_mu_B": 0, "new_bonds_angstrom": {"Si112–O263": 1.64, "Si128–O263": 1.61}, "broken_bonds_angstrom": {"Si112–Si128": 3.07}}, {"eV_higher": 1.19, "net_spin_moment_mu_B": 0, "new_bonds_angstrom": {"Si118–O263": 1.64, "Si129–O263": 1.62}, "broken_bonds_angstrom": {"Si118–Si129": 3.08}}]}}, "charges_tried_and_not_held_with_the_passivant": {"r²SCAN": {"−1": "an electron lay in the stack's own empty states, wholly or in part", "−2": "an electron lay in the stack's own empty states, wholly or in part"}}, "run_times": ["r²SCAN relaxation in our DFT code, 9 runs (262 to 263 atoms): 54 to 420 s each on 16 vCPUs (AMD EPYC, Intel Xeon, Intel Xeon 6975P-C).", "search of the defect's forms with the learned potential PET-MAD, 4 runs (262 to 263 atoms): 233 to 483 s each on 16 vCPUs (AMD EPYC).", "r²SCAN single point with a search for lower states in our DFT code, 2 runs (262 atoms): 113 to 115 s each on 16 vCPUs (AMD EPYC).", "r²SCAN rough single points on the proposed forms in our DFT code, 4 runs (262 to 263 atoms): 38 to 232 s each on 16 vCPUs (AMD EPYC, Intel Xeon).", "relaxations with a learned potential, and not DFT, 4 runs (262 to 263 atoms): 5 to 13 s each on one shared H100.", "HSE06 relaxation in our DFT code, 2 runs (262 atoms): 13 to 19 s each on one H200.", "HSE06 single point with a search for lower states in our DFT code, 2 runs (262 atoms): 33 to 37 s each on one H200.", "HISS single point with a search for lower states in our DFT code, 2 runs (262 atoms): 49 to 62 s each on one H200.", "TASK single point with a search for lower states in our DFT code, 2 runs (262 atoms): 124 to 135 s each on 16 vCPUs (AMD EPYC).", "r²SCAN relaxation in our DFT code, 8 runs (263 atoms): 11 to 19 s each on one H100.", "r²SCAN single point with a search for lower states in our DFT code (263 atoms): 18 s on one H100.", "HSE06 relaxation in our DFT code (263 atoms): 15 s on one H100.", "HSE06 single point with a search for lower states in our DFT code (263 atoms): 35 s on one H100.", "HISS single point with a search for lower states in our DFT code (263 atoms): 50 s on one H100."]}